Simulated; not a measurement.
{"material": "amorphous As₅₀P₉Sb₉S₃₂", "nominal_atomic_percent": {"As": 50.0, "P": 9.0, "S": 32.0, "Sb": 9.0}, "how_its_cells_were_made": "A learned potential (a NEP) cooled 6 melts of about 100 atoms (starting temperature 1200 K) at 0.7 K/ps, under 0.3 GPa, and another, PET-MAD, annealed them. VASP, in r²SCAN+rVV10 without spin, then relaxed each glass's atoms and volume at 0 K. The melts were cooled under a load, which was chosen to bring six trial glasses near their measured densities. So fast a quench leaves more disorder than a real glass has, and the composition may really crystallise or unmix.", "cell": "Number 5 of 6. One cell's values scatter about the glass's.", "atoms_in_the_cell": {"As": 50, "P": 9, "S": 32, "Sb": 9}, "structure": {"method": "A learned potential's quench, last relaxed in r²SCAN+rVV10 by our DFT code.", "cubic_cell_side_angstrom": 13.789, "positions_angstrom": {"As": [[10.81, 3.42, 8.51], [0.22, 3.6, 1.62], [3.12, 9.92, 9.93], [0.38, 4.1, 12.93], [11.95, 9.19, 1.06], [12.85, 6.89, 1.47], [9.03, 7.91, 13.73], [12.77, 0.55, 13.53], [13.08, 6.29, 12.89], [11.29, 7.57, 9.87], [3.15, 1.74, 13.36], [11.12, 5.71, 11.5], [4.81, 12.15, 9.41], [6.51, 2.38, 1.34], [9.38, 5.47, 0.3], [6.76, 7.63, 1.0], [3.15, 3.7, 2.01], [13.3, 6.43, 9.02], [5.36, 2.88, 12.99], [11.68, 3.11, 4.52], [6.19, 13.67, 1.0], [9.36, 6.63, 8.57], [1.88, 8.68, 0.22], [9.48, 1.63, 0.43], [10.9, 13.47, 1.16], [6.02, 0.38, 6.27], [2.86, 12.17, 3.77], [5.55, 12.65, 11.71], [3.38, 12.15, 12.79], [4.94, 8.48, 9.22], [3.11, 11.94, 6.26], [6.57, 10.4, 9.25], [8.9, 0.13, 12.25], [3.5, 0.62, 6.23], [11.57, 3.47, 2.03], [7.25, 5.29, 1.62], [4.09, 5.65, 4.74], [2.63, 7.02, 6.23], [0.71, 12.18, 6.47], [10.57, 5.28, 6.89], [11.33, 2.45, 12.78], [0.36, 12.23, 3.67], [0.45, 8.41, 12.09], [8.88, 4.46, 9.74], [10.81, 5.8, 2.28], [12.57, 4.28, 10.05], [4.7, 8.34, 6.76], [4.27, 4.88, 0.12], [6.82, 10.51, 11.77], [3.76, 13.53, 1.05]], "P": [[6.39, 0.13, 8.56], [13.7, 4.12, 6.84], [0.25, 0.64, 7.09], [7.01, 11.15, 3.36], [0.53, 9.86, 3.59], [12.75, 6.13, 6.79], [6.55, 13.31, 3.31], [0.37, 9.91, 1.37], [2.58, 4.82, 12.23]], "S": [[5.1, 3.07, 3.0], [11.69, 0.84, 4.57], [7.44, 10.84, 5.4], [6.46, 6.85, 6.75], [7.96, 5.3, 3.78], [3.62, 3.7, 5.89], [2.63, 6.62, 11.36], [3.05, 0.71, 4.04], [9.69, 7.99, 5.21], [12.36, 0.13, 8.3], [8.86, 10.57, 2.5], [1.69, 1.0, 8.63], [2.74, 0.29, 11.67], [0.33, 1.37, 1.42], [5.0, 9.31, 12.37], [0.51, 11.97, 1.19], [9.02, 2.39, 6.45], [12.74, 8.89, 4.34], [10.01, 12.22, 13.25], [5.43, 10.27, 2.66], [8.18, 13.1, 8.79], [8.43, 0.45, 3.36], [2.39, 9.32, 4.03], [5.88, 1.75, 9.77], [10.51, 1.2, 11.02], [2.54, 5.61, 3.11], [1.7, 9.34, 8.34], [0.53, 11.85, 10.67], [8.3, 7.73, 11.58], [0.1, 3.63, 4.77], [12.21, 9.38, 12.63], [2.93, 3.33, 10.93]], "Sb": [[13.48, 10.85, 8.61], [6.63, 2.95, 5.99], [0.03, 0.47, 10.4], [5.99, 7.0, 12.29], [9.52, 0.18, 5.62], [9.88, 10.37, 4.77], [7.35, 7.56, 4.54], [2.35, 4.77, 7.75], [6.41, 3.97, 8.72]]}}, "density": {"method": "The volume that VASP's r²SCAN+rVV10 gave after the learned potential's quench.", "known_error": "It was about 4% under the measured density in 32 chalcogenide glasses and films.", "g_per_cm3": 3.89}, "thermal_conductivity": {"method": "Calculated by the harmonic theory of Allen and Feldman, in r²SCAN+rVV10 without spin, by our plane-wave PAW DFT code. That relaxed the cell's atoms again at its volume, to 0.003 eV/Å, and found its force constants by perturbation theory, at 300 eV and Γ. They were interpolated to 4×4×4 wavevectors, with the long-ranged forces of the Born charges. A mode's diffusivity sums its couplings to the others by the heat flux, and we gave that sum's delta function a Gaussian's standard deviation of 0.54 meV, which is four spacings of the lower half of the modes. The modes have Bose–Einstein statistics, and the structure is frozen at every temperature. Anharmonicity, the long free paths of sound waves, any electrons' heat and a film's interfaces are left out.", "known_error": "It usually reads low, and it failed its check on changes. For about 35 chalcogenide glasses and films at room temperature, it gave a median of about 0.75 of the measured value, and 0.6 to 1.15 for eight in ten. Most bulk selenides read about 0.7, as did Ge₂Sb₂Te₅, the best-measured film, while one laboratory's films and two Te-rich glasses mostly read high. It followed the changes among bulk Ge–Ga–Se glasses, but among like tellurides it did worse than assuming none. Other temperatures are unchecked, and many such glasses soften or crystallise below 600 K.", "at_300_k_w_per_m_k": 0.156, "along_x_y_and_z_at_300_k_w_per_m_k": [0.149, 0.16, 0.158], "by_temperature_w_per_m_k": {"100 K": 0.139, "150 K": 0.148, "200 K": 0.153, "250 K": 0.155, "300 K": 0.156, "400 K": 0.157, "500 K": 0.158, "600 K": 0.158}}, "dielectric_response": {"method": "Perturbation theory in r²SCAN+rVV10 by our DFT code, on one shifted k-point, with the ions' part from the harmonic modes at Γ. One soft mode can dominate that part in a cell.", "known_error": "These weren't checked against measurements, and defect levels in a quenched cell's gap can inflate them. In 99 chalcogenide cells the electronic constant was a median 6% above that of a method in VASP, and the static one 9%. In this cell, the program warned that the k-points may be too few for this response.", "electronic_dielectric_constant": 10.5, "static_dielectric_constant": 15.7, "mean_born_charges_e": {"As": 0.44, "P": 1.28, "S": -1.72, "Sb": 2.4}}, "run_times": ["r²SCAN+rVV10 relaxation, perturbation theory with a field and Allen–Feldman sums in our DFT code (100 atoms): 645 s on 16 vCPUs (AMD EPYC)."]}